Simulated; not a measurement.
{"material": "amorphous SiO₂/largely crystalline HfO₂ with an oxide layer of 50% Ra and 50% Zr, at 10.9×10¹⁴ cations/cm²", "family": "thinner and thicker dipole layers between amorphous silica and largely crystalline hafnia", "design": {"dopant": "Ra", "codopant": "Zr", "share": 50, "cations": 12}, "added_cations_1e14_per_cm2": {"Ra": 5.44, "Zr": 5.44}, "method": "Learned potentials made this structure. NEP89 quenched the two films, and PET-MAD relaxed them, and then, with every mass set to 25 u, melted the middle of the stack at 5000 K, held it at 3200 K for 4.5 ps, cooled it to 1400 K in 9 ps and then to 100 K, and relaxed it. r²SCAN at 500 eV (PAW, Γ point, dipole correction) then relaxed it for up to 12 steps, towards 0.12 eV/Å. Atoms tagged 0 stayed where the potentials put them, and those tagged 2 moved as one body. The undoped stacks' and crystalline oxides' values were calculated beforehand in the DFT code, with the same PAW files. A threshold shift is the vacuum step of a blank, which is the same stack with a layer of HfO₂, less this stack's. The blank's layer has as many cations as this one. What HSE06 adds to the blank is taken from a blank with eight. No cell was tested for whether bonds still join the silica to the hafnia.", "check_against_measurements": "At this dose the method failed its check. With La, Al and Y, mean shifts from the blank were 0.37 V off, where predicting no shift gives 0.29, though the three came out in the measured order. From the stack with no layer, which wasn't the check's zero, they were 0.20 V off. The measured values were interpolated or scaled from other doses, and the other elements and quantities are unchecked at this one. No measured shift was compared for Ra. No measured shift was compared for Zr.", "limits": "There is no silicon channel, gate metal or fixed charge, and the layer was put at the interface by hand. The potentials have no explicit long-range electrostatics. PET-MAD's energies favour large dipoles more than r²SCAN's do, so it probably exaggerates differences between layers. The slab's free faces can set its gap. The melt's height is fixed by an assumed volume for each oxide, which the added thickness mostly repeats.", "note": "This is one small glass. Its step scatters from glass to glass by 0.6 to 1.2 V, depending on the layer, so only the mean of many is a prediction. A state's shares are as the DFT code divides it among the atoms, and another division would give other shares.", "zero_of_the_shifts": "The blank only adds HfO₂ to HfO₂, which should shift nothing, yet its vacuum step lies 0.41 ± 0.05 V from that of the stack with no layer, for an unknown cause. So the zero of these shifts is unsure by about that much, and those from the blank were mostly more negative than the measured ones.", "threshold_shift_of_all_cells_V": {"mean": -0.946, "standard_error": 0.072, "cells": 127, "mean_from_the_stack_with_no_layer": -0.534}, "r2SCAN": {"vacuum_step_hafnia_less_silica_eV": 0.752, "slab_gap_eV": 3.267, "highest_filled_state_shares": {"O": 0.95, "Si": 0.0, "Hf": 0.05, "Ra": 0.0, "Zr": 0.0}, "lowest_empty_state_shares": {"O": 0.67, "Si": 0.25, "Hf": 0.0, "Ra": 0.05, "Zr": 0.03}, "threshold_shift_V": -1.782, "largest_force_left_eV_per_angstrom": 0.48, "dopants": {"Ra": {"effective_coordination_number": 5.92, "oxygen_bond_angstrom": 2.795, "share_of_its_oxygens_on_Si": 0.18, "share_of_its_oxygens_on_Hf": 0.54}, "Zr": {"effective_coordination_number": 4.67, "oxygen_bond_angstrom": 2.043, "share_of_its_oxygens_on_Si": 0.19, "share_of_its_oxygens_on_Hf": 0.52}}, "Si_O_Si_bridges": 44, "oxygens_on_one_Si": 7, "O_O_bonds": 0}, "structure_from_the_learned_potentials": {"cell_angstrom": [10.5, 10.5, 31.0], "elements": "O Si O Si O O Si Si O Si O Si O O O O Si O O O O Si Si O O O Si O O O O O Si O O O O Si O O O O Si O O Si Si Si O O O Si O O Si O O O O O O Si Si O O O O O Si Si Si Si O Hf O O Hf O O O Hf Hf O O O Hf O Hf O Hf O O Hf O O O O Hf O O O O O Hf Hf O O Hf Hf O O Hf Hf O Hf O O Hf O O O O O O O O Hf O Hf O Hf O O O O O O Hf O O O Hf Hf Hf Ra O Zr Zr Ra O O O Ra Ra Zr O O O O O O O O O O O Ra Ra Zr O Zr O Zr O", "tags": "001110000111110001010111100110010101011101101011111100110110000000000011112222222112121111212222121111112121222222222121111222211122121211112111111111111111111111111111111111", "positions_angstrom": [[10.264, 2.8, 5.29], [2.263, 7.018, 6.835], [8.623, 6.222, 13.195], [8.853, 9.92, 10.686], [4.075, 6.845, 10.665], [3.798, 2.827, 8.08], [10.419, 5.594, 7.33], [8.931, 3.667, 5.799], [3.517, 6.931, 5.832], [4.927, 10.232, 12.376], [5.32, 1.748, 9.869], [4.166, 2.862, 9.66], [8.205, 4.176, 11.694], [9.965, 0.522, 14.572], [2.628, 7.058, 8.415], [5.298, 7.05, 7.656], [6.586, 6.3, 8.248], [1.407, 1.446, 12.777], [7.691, 7.498, 8.313], [6.342, 5.684, 9.663], [1.378, 5.684, 6.652], [1.905, 4.188, 11.453], [10.427, 1.638, 13.573], [9.14, 2.561, 9.809], [10.385, 0.082, 10.744], [4.754, 1.205, 6.138], [3.985, 2.627, 6.475], [7.63, 0.296, 9.978], [2.651, 2.724, 10.604], [5.816, 10.239, 8.109], [1.142, 0.468, 5.921], [4.048, 9.253, 13.301], [9.658, 3.0, 8.361], [2.568, 10.104, 16.426], [2.437, 2.69, 5.927], [5.312, 9.838, 10.822], [10.167, 6.987, 8.107], [7.952, 5.819, 11.803], [2.344, 0.161, 10.478], [6.163, 0.205, 13.292], [7.506, 3.908, 5.013], [1.591, 8.232, 10.429], [6.036, 0.236, 9.657], [3.308, 9.922, 7.231], [0.333, 3.801, 11.442], [5.055, 7.336, 6.068], [1.08, 9.755, 9.934], [9.027, 7.38, 9.189], [4.587, 4.196, 10.516], [9.255, 1.984, 12.441], [9.401, 8.866, 9.552], [5.21, 5.702, 10.785], [1.452, 8.335, 6.327], [1.031, 9.946, 8.327], [2.544, 6.966, 10.017], [3.984, 1.135, 12.201], [5.306, 8.948, 5.845], [1.958, 5.511, 10.526], [8.724, 6.472, 10.518], [5.923, 6.235, 5.203], [10.247, 4.506, 8.513], [1.723, 9.815, 6.906], [6.281, 4.722, 5.774], [6.855, 5.044, 7.264], [4.933, 3.802, 5.846], [8.547, 2.899, 7.182], [9.44, 5.187, 6.109], [0.447, 2.175, 7.776], [0.943, 2.064, 6.206], [4.836, 10.209, 6.803], [2.502, 1.272, 11.599], [9.382, 3.124, 11.29], [4.168, 5.376, 22.236], [2.555, 8.612, 17.86], [0.683, 6.448, 25.924], [0.678, 8.89, 25.985], [9.433, 2.502, 25.562], [2.429, 6.497, 23.965], [4.178, 6.447, 25.922], [2.43, 1.25, 23.981], [2.429, 7.743, 25.554], [4.197, 4.173, 20.556], [9.324, 2.949, 20.241], [9.429, 9.222, 24.172], [9.548, 0.272, 20.322], [5.932, 2.502, 25.563], [4.174, 2.673, 22.003], [5.914, 1.56, 21.878], [7.171, 7.558, 16.892], [2.448, 6.747, 21.789], [5.926, 6.501, 23.964], [7.789, 9.813, 18.509], [0.682, 5.084, 24.447], [2.43, 3.968, 24.166], [7.681, 8.89, 25.987], [0.68, 3.646, 25.981], [7.661, 2.685, 22.17], [9.43, 7.746, 25.555], [9.276, 5.498, 20.353], [6.057, 8.213, 20.031], [5.805, 10.438, 16.355], [2.025, 6.754, 17.485], [4.08, 4.331, 18.431], [9.427, 6.826, 21.884], [4.18, 10.336, 24.463], [0.663, 2.662, 22.029], [9.433, 6.498, 23.968], [0.63, 4.14, 20.561], [7.681, 10.338, 24.465], [5.932, 3.972, 24.168], [7.681, 1.204, 25.94], [2.431, 2.5, 25.563], [0.68, 10.336, 24.464], [9.434, 3.968, 24.164], [7.684, 5.084, 24.444], [0.684, 1.203, 25.94], [4.178, 8.888, 25.983], [9.437, 1.554, 21.877], [4.181, 1.202, 25.938], [2.502, 8.168, 20.112], [6.01, 5.439, 20.303], [2.393, 5.435, 20.253], [5.889, 0.217, 20.396], [5.931, 9.226, 24.176], [7.684, 3.647, 25.978], [5.931, 1.254, 23.981], [5.929, 7.744, 25.554], [4.234, 7.875, 21.995], [7.741, 9.472, 20.565], [2.504, 0.212, 20.357], [4.18, 5.084, 24.446], [2.429, 9.222, 24.172], [7.655, 7.927, 22.042], [9.431, 1.249, 23.982], [0.75, 7.892, 22.023], [7.678, 6.449, 25.918], [4.183, 0.148, 22.342], [2.419, 1.569, 21.854], [0.666, 5.386, 22.247], [7.722, 0.158, 22.27], [4.18, 3.645, 25.979], [7.651, 4.112, 20.754], [4.231, 9.411, 20.681], [5.983, 6.796, 21.796], [8.107, 9.135, 14.392], [10.119, 5.79, 15.735], [0.728, 9.402, 20.603], [6.155, 8.984, 17.794], [9.638, 6.936, 17.991], [7.603, 4.084, 15.201], [1.827, 2.798, 16.815], [3.893, 1.8, 15.028], [10.133, 1.281, 17.75], [5.588, 5.628, 16.49], [4.165, 9.864, 15.31], [0.477, 4.412, 18.537], [6.266, 5.866, 12.045], [0.699, 0.143, 22.31], [7.653, 5.385, 22.338], [4.239, 9.487, 18.609], [0.198, 3.082, 14.347], [5.966, 2.95, 20.223], [2.406, 2.928, 20.185], [2.587, 4.093, 12.872], [9.441, 8.242, 20.34], [0.763, 9.351, 18.439], [6.016, 2.728, 13.548], [4.109, 1.632, 18.017], [9.287, 4.728, 14.511], [4.391, 8.166, 16.361], [2.237, 4.772, 17.705], [3.158, 4.728, 15.724], [2.423, 3.128, 14.927], [8.389, 9.198, 11.986]]}, "structure_after_r2SCAN": {"cell_angstrom": [10.5, 10.5, 31.0], "elements": "O Si O Si O O Si Si O Si O Si O O O O Si O O O O Si Si O O O Si O O O O O Si O O O O Si O O O O Si O O Si Si Si O O O Si O O Si O O O O O O Si Si O O O O O Si Si Si Si O Hf O O Hf O O O Hf Hf O O O Hf O Hf O Hf O O Hf O O O O Hf O O O O O Hf Hf O O Hf Hf O O Hf Hf O Hf O O Hf O O O O O O O O Hf O Hf O Hf O O O O O O Hf O O O Hf Hf Hf Ra O Zr Zr Ra O O O Ra Ra Zr O O O O O O O O O O O Ra Ra Zr O Zr O Zr O", "tags": "001110000111110001010111100110010101011101101011111100110110000000000011112222222112121111212222121111112121222222222121111222211122121211112111111111111111111111111111111111", "positions_angstrom": [[10.264, 2.8, 5.29], [2.263, 7.018, 6.835], [8.652, 6.287, 13.162], [8.871, 9.96, 10.612], [4.093, 6.864, 10.665], [3.798, 2.827, 8.08], [10.419, 5.594, 7.33], [8.931, 3.667, 5.799], [3.517, 6.931, 5.832], [4.912, 10.234, 12.319], [5.373, 1.781, 9.787], [4.212, 2.885, 9.653], [8.215, 4.197, 11.652], [10.106, 0.848, 14.677], [2.628, 7.058, 8.415], [5.298, 7.05, 7.656], [6.586, 6.3, 8.248], [1.53, 1.539, 12.75], [7.691, 7.498, 8.313], [6.359, 5.698, 9.663], [1.378, 5.684, 6.652], [1.942, 4.258, 11.33], [10.653, 1.884, 13.627], [9.176, 2.566, 9.821], [10.413, 0.1, 10.703], [4.754, 1.205, 6.138], [3.985, 2.627, 6.475], [7.667, 0.358, 9.898], [2.692, 2.762, 10.568], [5.816, 10.239, 8.109], [1.142, 0.468, 5.921], [3.871, 9.393, 13.188], [9.658, 3.0, 8.361], [3.024, 10.656, 16.188], [2.437, 2.69, 5.927], [5.358, 9.853, 10.775], [10.167, 6.987, 8.107], [7.961, 5.826, 11.796], [2.395, 0.224, 10.469], [6.132, -0.037, 13.359], [7.506, 3.908, 5.013], [1.636, 8.281, 10.423], [6.068, 0.276, 9.636], [3.308, 9.922, 7.231], [0.374, 3.888, 11.354], [5.055, 7.336, 6.068], [1.143, 9.806, 9.944], [9.029, 7.404, 9.188], [4.591, 4.245, 10.444], [9.425, 2.115, 12.5], [9.392, 8.902, 9.482], [5.231, 5.714, 10.798], [1.452, 8.335, 6.327], [1.031, 9.946, 8.327], [2.576, 7.008, 10.014], [4.132, 1.228, 12.122], [5.306, 8.948, 5.845], [1.944, 5.553, 10.378], [8.741, 6.499, 10.513], [5.923, 6.235, 5.203], [10.247, 4.506, 8.513], [1.723, 9.815, 6.906], [6.281, 4.722, 5.774], [6.855, 5.044, 7.264], [4.933, 3.802, 5.846], [8.547, 2.899, 7.182], [9.44, 5.187, 6.109], [0.447, 2.175, 7.776], [0.943, 2.064, 6.206], [4.836, 10.209, 6.803], [2.622, 1.33, 11.601], [9.432, 3.189, 11.287], [4.654, 6.236, 21.99], [2.963, 9.29, 17.719], [1.163, 7.349, 25.683], [1.158, 9.791, 25.745], [9.913, 3.403, 25.322], [2.909, 7.398, 23.725], [4.658, 7.348, 25.682], [2.91, 2.151, 23.741], [2.909, 8.644, 25.314], [4.673, 5.004, 20.29], [9.779, 3.77, 20.023], [9.909, 10.123, 23.932], [9.993, 1.086, 20.094], [6.412, 3.403, 25.322], [4.651, 3.532, 21.749], [6.39, 2.404, 21.619], [7.566, 8.105, 16.737], [2.925, 7.586, 21.559], [6.406, 7.402, 23.724], [8.246, 10.491, 18.257], [1.162, 5.986, 24.207], [2.91, 4.869, 23.925], [8.161, 9.791, 25.747], [1.16, 4.548, 25.741], [8.13, 3.548, 21.966], [9.91, 8.647, 25.315], [9.767, 6.316, 20.154], [6.512, 9.011, 19.843], [6.25, 10.981, 16.067], [2.37, 7.479, 17.276], [4.51, 5.08, 18.167], [9.906, 7.675, 21.649], [4.66, 11.238, 24.223], [1.13, 3.52, 21.804], [9.913, 7.399, 23.728], [1.098, 4.975, 20.336], [8.161, 11.239, 24.225], [6.412, 4.874, 23.928], [8.161, 2.106, 25.7], [2.911, 3.401, 25.323], [1.16, 11.238, 24.224], [9.914, 4.869, 23.923], [8.164, 5.985, 24.204], [1.164, 2.104, 25.699], [4.658, 9.789, 25.743], [9.904, 2.405, 21.632], [4.661, 2.103, 25.698], [2.969, 8.972, 19.912], [6.474, 6.26, 20.067], [2.871, 6.252, 20.034], [6.364, 1.028, 20.148], [6.411, 10.127, 23.935], [8.164, 4.548, 25.738], [6.411, 2.155, 23.741], [6.409, 8.645, 25.314], [4.703, 8.739, 21.792], [8.218, 10.288, 20.342], [2.996, 1.031, 20.114], [4.66, 5.985, 24.206], [2.909, 10.124, 23.932], [8.126, 8.786, 21.818], [9.911, 2.15, 23.742], [1.231, 8.755, 21.81], [8.158, 7.351, 25.678], [4.664, 1.019, 22.098], [2.894, 2.42, 21.6], [1.148, 6.253, 22.016], [8.19, 1.023, 22.026], [4.66, 4.546, 25.739], [8.121, 4.945, 20.54], [4.707, 10.241, 20.457], [6.445, 7.636, 21.557], [8.666, 9.043, 14.351], [10.484, 6.418, 15.488], [1.182, 10.231, 20.377], [6.608, 9.597, 17.612], [10.095, 7.672, 17.819], [8.221, 4.336, 15.522], [2.206, 3.47, 16.655], [4.369, 2.506, 14.898], [10.413, 1.986, 17.541], [6.017, 6.092, 16.182], [4.578, 10.138, 15.101], [0.911, 5.202, 18.321], [6.291, 5.911, 12.035], [1.177, 1.012, 22.06], [8.123, 6.257, 22.102], [4.702, 10.183, 18.375], [0.507, 3.354, 14.285], [6.462, 3.761, 19.987], [2.868, 3.748, 19.958], [2.668, 4.354, 12.707], [9.918, 9.057, 20.121], [1.22, 10.124, 18.252], [6.885, 2.355, 14.198], [4.423, 2.281, 17.807], [9.701, 5.065, 14.522], [4.854, 8.627, 16.255], [2.652, 5.484, 17.441], [3.467, 5.414, 15.455], [2.842, 3.702, 14.779], [8.383, 9.264, 11.905]]}, "run_times": ["melt and quench of 2 cells with the learned potential PET-MAD, 64 runs (174 atoms): 2,303 to 6,166 s each on 4 vCPUs (AMD EPYC, Intel Xeon).", "r²SCAN relaxation, 127 runs (174 atoms): 258 to 2,136 s each on 16 vCPUs (AMD EPYC, Intel Xeon).", "HSE06 single point, 4 runs (174 atoms): 678 to 1,135 s each on 16 vCPUs (AMD EPYC)."]}